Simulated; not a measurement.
{"step": "CH3CH2CH3* → CH3CH2CH2* + H*", "face": "Ru(10-15)", "about": "Part of a network of reactions for the thermal atomic layer deposition of Ru on itself. The slab was cut from the crystal at rev-vdW-DF2's lattice (a = 2.711, c = 4.276 Å), and is 7.2 Å thick, with its lowest 50% of atoms held. It has narrow (0001) terraces, between steps of both close-packed sorts. In rev-vdW-DF2's tests of this slab with Cl, CO and an adatom, a finer k-mesh than the energies' moved an energy of adsorption by up to 0.01 eV (0.6%), a wider cell (where the site was the same) by 0.01 eV (0.6%), and more held layers by 0.13 eV (7.0%), where the percentages are of those energies' mean size.", "method": "Plane-wave PAW DFT in our DFT code. rev-vdW-DF2 made the structures and vibrations, from starts that learned potentials proposed, and r²SCAN+rVV10, optB88-vdW and RPBE are single points on those structures. optB88-vdW is close kin to rev-vdW-DF2, so their agreement shows little, and RPBE has no dispersion, so it binds large fragments too weakly. A star marks what is adsorbed. Each fragment is alone in its cell on a clean face, where a film that grows is crowded and rough. Energies are electronic, with no zero-point energy unless they say so. The slab is Ru80, with its lowest 40 atoms held, in a cell of 1.35 nm² by 25 Å, with a dipole correction. Its k-mesh is 2×2 shifted for structures and 3×3 for energies, which are extrapolated from a Gaussian smearing of 0.2 eV. Each energy had a search for lower electronic states. rev-vdW-DF2's also tested for a magnet, and the other methods have spin only where it found one. Wavenumbers are with the slab held still, so by the reduced mass the stretch of a bond to one of its atoms is too low, by up to about half where that atom is much the lighter. Reactants and products are each at their lowest found, and apart, from runs that aren't among those timed here. Free molecules and solids were relaxed in rev-vdW-DF2 too, in cells and meshes of their own, and each method has one cutoff for them and the slab. Atoms count as bonded within 1.22 times the sum of their covalent radii plus 0.1 Å, and hollows of different stacking aren't told apart.", "search": "The learned potential PET-MAD began 18 scans and 40 guesses with the bonds half made, and refined the lowest, which it also tried at 24 other places. Another learned potential climbed from 32 copies of the lowest tops. DFT tried 3 of the lowest paths, and a lower one may exist. Moves between sites and conformers are taken to be faster than the step. One calculator jumped between all these structures, which is the likely cause of any warning on its trajectory's energy.", "known_errors": ["Against 15 barriers of small molecules on Ru, Rh, Ir and NiAl, derived from measurements (three are those of functionals that match molecular beams, one of them RPBE), the mean absolute error was 0.41 eV (46% of the mean size) in rev-vdW-DF2, 0.50 (55%) in r²SCAN+rVV10, 0.35 (39%) in optB88-vdW and 0.16 (18%) in RPBE. On average rev-vdW-DF2 put the 7 from the gas 0.56 eV (77%) too low, the 5 splittings on the surface 0.29 eV (31%) too low and the 3 recombinations 0.28 eV (22%) too high. In rev-vdW-DF2, 29 differences between them of over 0.2 eV (0.87 on average) were 58% off, and 86% had the right sign. So rev-vdW-DF2 missed our pass mark (0.2 eV and 25%, with differences under 50% off and 85% right in sign). RPBE met it. Trends between faces are barely tested. No measured case had a halogen, a precursor or a large ligand, or was on Mo or a silicide.", "A random 162 steps were searched again on PET-MAD alone, about three times as hard and from another seed. In rev-vdW-DF2 its top was over 0.1 eV lower (about 14% of a typical barrier) in 24, and that much higher in 11. Only 10 of the lower ones were converged saddles that lead to the products, and those were at most 0.5 eV lower.", "As a test of the program alone, VASP made r²SCAN+rVV10 single points on the same structures for 1099 steps of smaller fragments without spin. Its barriers differed from our DFT code's by a mean 0.004 eV (0.6% of their mean size), and by at most 0.03."], "outcome": "The top is a saddle that was converged on DFT's forces, with a negative curvature along its mode. DFT relaxations from its two sides gave the structures before and after it. Those could stop at 0.05 eV/Å, so either may be a shelf and no true minimum.", "top_above_the_reactants_eV": {"rev-vdW-DF2": 0.47, "r²SCAN+rVV10": 0.5, "optB88-vdW": 0.55, "RPBE": 0.72, "range": "0.25 eV, 45% of their mean size (0.08 eV without RPBE)"}, "top_above_the_free_molecule_eV": {"rev-vdW-DF2": -0.2, "r²SCAN+rVV10": -0.42, "optB88-vdW": -0.12, "RPBE": 0.87, "range": "1.29 eV, 320% of their mean size (0.30 eV without RPBE)", "signs": "differ, but only by RPBE's"}, "reaction_energy_eV": {"rev-vdW-DF2": -0.35, "r²SCAN+rVV10": -0.38, "optB88-vdW": -0.26, "RPBE": -0.21, "range": "0.17 eV, 57% of their mean size (0.12 eV without RPBE)", "signs": "agree"}, "rates": {"about": "By transition-state theory, at kT/h over the highest in free energy of the top and the two sides, with no tunnelling, diffusion or count of equivalent paths. Where two fragments meet, a constant is per site, and is to be multiplied by both coverages. The adsorbate's atoms vibrate harmonically on a rigid slab, with imaginary modes and those under 50 cm⁻¹ raised to that, which understates the entropy of what is loosely bound.", "°C": [200, 300, 400], "forward": {"rev-vdW-DF2_zero_point_change_to_the_top_eV": -0.17, "rev-vdW-DF2_prefactor_over_the_top_at_300_°C_per_s": "1.1e+12", "log10_rate_constant_per_s": {"rev-vdW-DF2": [8.8, 9.4, 9.8], "r²SCAN+rVV10": [8.5, 9.2, 9.6], "optB88-vdW": [7.9, 8.7, 9.2], "RPBE": [6.1, 7.2, 8.0], "range": [2.7, 2.2, 1.8], "range_without_RPBE": [0.9, 0.7, 0.6]}}, "backward": {"rev-vdW-DF2_zero_point_change_to_the_top_eV": 0.01, "rev-vdW-DF2_prefactor_over_the_top_at_300_°C_per_s": "3.3e+12", "log10_rate_constant_per_s": {"rev-vdW-DF2": [3.6, 5.2, 6.3], "r²SCAN+rVV10": [3.0, 4.7, 5.9], "optB88-vdW": [3.7, 5.3, 6.4], "RPBE": [2.5, 4.3, 5.5], "range": [1.2, 1.0, 0.9], "range_without_RPBE": [0.7, 0.6, 0.5]}}, "from_the_gas": {"about": "Of an ideal gas that is trapped at every collision, and then either leaves or takes this step, on 15 sites a nm².", "collisions_per_site_and_s_at_10_Pa": [12000.0, 11000.0, 10000.0], "log10_chance_per_collision": {"rev-vdW-DF2": [-0.5, -1.0, -1.3], "r²SCAN+rVV10": [0.0, 0.0, -0.1], "optB88-vdW": [-1.2, -1.6, -1.8], "RPBE": [-11.7, -10.3, -9.2], "range": [11.7, 10.3, 9.1], "range_without_RPBE": [1.2, 1.6, 1.7]}}}, "in_rev-vdW-DF2": {"apart": {"CH3CH2CH3*": "no bond to the slab", "CH3CH2CH2*": "C to 2 Ru; C to 1 Ru; H to 1 Ru", "H*": "H to 2 Ru"}, "along_the_path": {"before": {"eV_against_the_top_on_the_structures_mesh": -0.47, "parting_C8–H10_Å": 1.12, "bonded": "no bond to the slab"}, "top": {"eV_against_the_top_on_the_structures_mesh": 0.0, "parting_C8–H10_Å": 1.53, "bonded": "H to 1 Ru; C to 1 Ru; H to 2 Ru"}, "after": {"eV_against_the_top_on_the_structures_mesh": -0.4, "parting_C8–H10_Å": 2.57, "bonded": "C to 1 Ru; H to 2 Ru"}}, "at_the_top": {"bonds_to_the_slab_Å": {"H3–Ru(s)": [2.0], "C8–Ru(s)": [2.2], "H10–Ru(s)": [1.77, 1.98]}, "own_bonds_Å": {"C1–C5": 1.52, "C5–C8": 1.52}, "bader_charge_e": -0.11, "bader_charges_e": {"C1": -0.05, "C5": 0.07, "C8": -0.18}, "work_function_eV": {"clean": 4.87, "with_it": 4.34}, "d_band_centre_of_the_bonded_atoms_when_clean_eV": -1.39, "largest_move_of_a_slab_atom_Å": 0.08, "wavenumbers_cm-1": "834i 74 89 123 150 247 323 361 411 543 737 776 870 939 968 1049 1113 1156 1233 1277 1312 1359 1397 1417 1449 1485 2507 2783 2874 2895 2932 2983 2993", "structure_Å": "C1 0.00 0.00 2.16; H2 1.10 0.09 2.28; H3 -0.37 0.34 1.14; H4 -0.46 0.75 2.83; C5 -0.50 -1.42 2.42; H6 -1.53 -1.52 2.04; H7 -0.55 -1.60 3.51; C8 0.38 -2.50 1.80; H9 0.00 -3.51 2.02; H10 -0.19 -2.50 0.38; H11 1.43 -2.43 2.19; Ru(s) 1.20 0.40 -0.10; Ru(s) 1.51 -2.33 -0.08; Ru(s) -0.81 -2.57 -1.50"}}, "notes": ["In RPBE the reactant lies above the free molecule at this structure, so that method's rates here mean little.", "No barrier was sought between the gas and its adsorbed state."], "run_times": ["a search for a fragment's poses with the learned potential PET-MAD (91 atoms): 554 s on 16 vCPUs (AMD EPYC).", "a search for a step's saddles with the learned potential PET-MAD (91 atoms): 1,471 s on 16 vCPUs (Intel Xeon).", "rev-vdW-DF2 search for a saddle and its ends in our DFT code, with the learned potential PET-MAD choosing the steps (91 atoms): 1,022 s on 16 vCPUs (AMD EPYC).", "rev-vdW-DF2 relaxation of a slab in our DFT code (80 atoms): 45 s on 16 vCPUs (AMD EPYC).", "rev-vdW-DF2 single point on a slab in our DFT code, with a search for lower electronic states, 3 runs (80 to 91 atoms): 31 to 653 s each on 16 vCPUs (AMD EPYC).", "r²SCAN+rVV10 single point on a slab in our DFT code, with a search for lower electronic states, 2 runs (80 to 91 atoms): 170 to 550 s each on 16 vCPUs (AMD EPYC, Intel Xeon).", "optB88-vdW single point on a slab in our DFT code, with a search for lower electronic states, 2 runs (80 to 91 atoms): 45 to 74 s each on 16 vCPUs (AMD EPYC).", "RPBE single point on a slab in our DFT code, with a search for lower electronic states, 2 runs (80 to 91 atoms): 39 to 113 s each on 16 vCPUs (AMD EPYC, Intel Xeon).", "searches for saddles and their ends with a learned potential, and not DFT (91 atoms): 26 s on one shared H100.", "rev-vdW-DF2 force constants of an adsorbate by finite differences in our DFT code, 2 runs (91 atoms): 852 to 877 s each on 16 vCPUs (AMD EPYC)."]}